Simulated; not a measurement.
{"formula": "VIr3Al2", "space_group": "P4/mmm", "property": "plasma frequency and Fermi velocity", "method": {"name": "r²SCAN", "program": "The DFT code and BoltzTraP2 26.3.1", "known_error": "In our tests on 28 metals, its plasma frequencies missed the measured ones by 13% in the median and were mostly too high, most of all in the magnets Fe and FeSn, at 1.7 and 2.6 times the measured."}, "notes": ["BoltzTraP2 interpolated the bands from 5653 irreducible k-points. The sums over the Fermi surface are at 300 K, without spin–orbit coupling, averaged over magnetic domains. The plasma frequency is Drude's, unscreened. All electrons are taken to have one mean free path λ, which isn't calculated. Correlations that make electrons heavier are left out.", "These are the figures of the magnetic order that is given, and can change much with that order.", "The remaining notes are on the crystal's structure and ground state.", "r²SCAN can give a metal moments that are too large, or that the real one lacks, and can choose the wrong order."], "caution": "The crystal's structure or ground state is in some doubt; see the notes after the results.", "values": {"plasma_frequency_eV": 4.56, "rms_fermi_velocity_1e5_m_per_s": 6.37, "resistivity_times_mean_free_path_1e-16_ohm_m2": 16.4, "lowest_plasma_frequency_eV": 4.24, "highest_plasma_frequency_eV": 5.16, "resistivity_times_mean_free_path_along_best_axis_1e-16_ohm_m2": 13.4, "resistivity_times_mean_free_path_along_worst_axis_1e-16_ohm_m2": 18.6}, "structure": {"cell": {"a": 2.881, "c": 9.807}, "sites": [["V", "1a", 0, 0, 0], ["Ir", "1d", 0.5, 0.5, 0.5], ["Ir", "2h", 0.5, 0.5, 0.1783], ["Al", "2g", 0, 0, 0.3391]], "relaxed_in": "r²SCAN", "starting_structure": "a calculated one from the Alexandria database"}, "ground_state": {"method": "r²SCAN", "program": "dft", "energy_above_hull_meV_per_atom": 16, "magnetic_order": "antiferromagnetic"}, "notes_on_the_results": {"notes": ["The plasma frequency is 4.24 eV in the ab plane and 5.16 along c, with a root mean square of 4.56. On their own k-mesh, these sums have 0.27 states per eV and atom at the Fermi level.", "The resistivity times λ is 18.6 × 10⁻¹⁶ Ω m² in the ab plane and 13.4 along c, with a harmonic mean of 16.4.", "The remaining notes are on the crystal's structure and ground state.", "In its magnetic order, a distortion shifts atoms by up to 0.04 Å, which is averaged out in the structure that is given."]}, "run_times": {"this_property": ["r²SCAN single point with band energies, 36 runs (24 atoms, 280 k-points, spin-polarised): from 46 s (bands at 51 k-points) to 3.0 min (bands at 320 k-points) on 16 vCPUs (AMD EPYC), summing to 54 min.", "BoltzTraP2, band interpolation and Boltzmann transport, 5 runs (24 atoms, 22 bands): from 6 s (51 irreducible k-points) to 32 s (2,052 irreducible k-points) on 4 vCPUs (Intel Xeon), summing to 67 s.", "BoltzTraP2, band interpolation and Boltzmann transport (24 atoms, 22 bands, 5,653 irreducible k-points): 1.8 min on 32 vCPUs (Intel Xeon).", "Together these used 15 vCPU-hours."]}}